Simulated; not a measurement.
{"formula": "FeNi3", "space_group": "P4/mmm", "property": "magnetocrystalline anisotropy and orbital moments", "method": {"name": "r²SCAN with spin–orbit coupling, in the projected form, by second variation, summed by tetrahedra", "program": "dft", "known_error": "On 20 ferromagnetic metals in our tests, given their measured structures and orders, it had the measured easy direction for 16 and the anisotropy constant within a factor of two for 10, but another order can reverse its sign. r²SCAN has no unique form for spins that can tilt. On 60 random magnets with small cells, in the DFT code but with smearing, older PAW data and coarser k-meshes, the spin–orbit part in its multicollinear form, which we trust less, differed from the projected form's by a median of 21%, and had the other sign for 6. In the projected form, second variation came within 10% of self-consistent runs for 56 of the 58 of those that had both."}, "notes": ["The anisotropy is for 0 K, and includes the dipolar energy. We haven't tested the orbital moments against measurements.", "An element's sites are numbered as they come in the structure.", "The remaining notes are on the crystal's structure and ground state.", "r²SCAN puts the magnetic metals Cr, Fe and Co too low in energy beside many of their compounds, so one that has been made can seem unstable, most of all where that element is among its competing phases.", "r²SCAN can give a metal moments that are too large, or that the real one lacks, and can choose the wrong order."], "values": {"anisotropy_constant_MJ_per_m3": -1.6, "anisotropy_energy_meV_per_magnetic_atom": -0.11, "easy_plane_at_right_angles_to": "c", "direction_is_clear_of_the_k_point_error": true, "field_that_turns_it_out_of_the_plane_T": 2.9, "spin_magnetisation_T": 1.37, "orbital_moments_μB": {"spins along c": {"Fe": 0.053, "Ni1": 0.053, "Ni2": 0.047}, "spins along a": {"Fe": 0.049, "Ni1": 0.063, "Ni2": 0.046}}}, "measured": ["Measured on Ni3Fe (Pm-3m): magnetic anisotropy constant -0.0025 MJ/m³ (K1, slowly cooled, atomically ordered).", "Measured on Ni3Fe (Pm-3m): magnetic anisotropy constant -0.0025 MJ/m³ (K1, atomically ordered).", "Measured on Ni3Fe (Pm-3m): saturation magnetisation 1.265 T (300 K).", "Measured on Ni3Fe (Cu3Au type, Pm-3m): saturation magnetisation 1.257 T (ordered, approximate).", "Measured on FeNi3 (phase not stated): saturation magnetisation 1.22 T."], "structure": {"cell": {"a": 2.48, "c": 7.052}, "sites": [["Fe", "1a", 0, 0, 0], ["Ni", "1b", 0, 0, 0.5], ["Ni", "2h", 0.5, 0.5, 0.2544]], "relaxed_in": "r²SCAN", "starting_structure": "a calculated one from the Alexandria database"}, "ground_state": {"method": "r²SCAN", "program": "dft", "energy_above_hull_meV_per_atom": 86, "magnetic_order": "ferromagnetic"}, "notes_on_the_results": {"notes": ["Spin–orbit coupling is added to the collinear state by second variation. In r²SCAN the spin moments within atomic spheres are Fe 2.97, Ni1 0.81, Ni2 0.81 μB. The magnetic atoms are taken to be those of Fe, Ni1 and Ni2.", "The spins lie in the plane at right angles to c. Along c they cost 0.108 meV per magnetic atom more, so K = −1.60 MJ/m³, to within about 0.19 from the k-points and how they are summed.", "In meV per magnetic atom, the energy along a less that along c is made of −0.064 from spin–orbit coupling in second variation with smearing, −0.026 from removing the smearing and −0.018 from the dipolar fields between the atoms (without a sample's shape). Half the change in each element's spin–orbit energy is Fe +0.018, Ni −0.081. That splits what two elements cause together equally between them, and would add up to the first part if second order were exact.", "Orbital moments are means over a site's atoms, projected on orthogonalised (Löwdin) atomic orbitals, in second variation, and positive where parallel to the atom's spin.", "As a magnet it has no easy axis, and so no magnetic hardness.", "The dipolar part is summed over the spin density of the run without spin–orbit coupling. It leaves out each atom's field on itself, taking an atom to be all the points that lie nearest to it.", "In its projected form, r²SCAN sees the spin density only along the direction that is being tested, so a tilt of the spins away from that direction has no exchange field.", "The finest k-mesh has 26,244 points. The directions' energies are summed on it by tetrahedra, which have no smearing but converge more slowly with the k-mesh. The density, the spin and orbital moments and the elements' shares have a Gaussian smearing of 0.1 eV. The PAW data and the cutoff, of 561 eV, are the defaults of the DFT code.", "The remaining notes are on the crystal's structure and ground state.", "The crystal lies 86 meV per atom above another structure of this formula, a measured one (COD 9013941) in space group Pm-3m."]}, "run_times": {"this_property": ["r²SCAN single point (4 atoms, 972 k-points, spin-polarised): 13 s on 4 vCPUs (Intel Xeon).", "NumPy and SciPy, dipolar sum over the spin density: 1 s on 4 vCPUs (Intel Xeon).", "r²SCAN single point with force-theorem magnetic anisotropy, continued from the converged state, 2 runs (4 atoms, 972 k-points, spin-polarised): 99 s (7,776-point k-mesh for the non-self-consistent bands) and 3.0 min (26,244-point k-mesh for the non-self-consistent bands) on 4 vCPUs (Intel Xeon).", "Together these used 19 vCPU-minutes."]}}